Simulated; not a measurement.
{"formula": "BaS", "space_group": "P6_3/mmc", "property": "band gap", "method": {"name": "HSE06, without phonons or spin–orbit coupling, but for the values that name the coupling", "program": "dft", "known_error": "In our tests on 150 semiconductors to which it gave 1 to 4 eV, HSE06 missed the measured gap by 0.3 eV on average, and was up to about 1 eV too narrow in ionic ones."}, "structure": {"cell": {"a": 4.376, "c": 7.742}, "sites": [["Ba", "2c", "1/3", "2/3", 0.25], ["S", "2a", 0, 0, 0]], "relaxed_in": "r²SCAN+rVV10", "starting_structure": "a calculated one from the Open Quantum Materials Database"}, "values": {"band_gap_eV": 2.84, "gap_type": "indirect", "valence_top_at": "Γ", "conduction_bottom_at": "M", "least_direct_gap_eV": 3.16, "least_direct_gap_at": "M", "band_gap_with_spin_orbit_eV": 2.84}, "measured": ["Measured on BaS (Fm-3m): band gap 3.78 eV.", "Measured on BaS (NaCl structure, Fm-3m): smallest direct gap 3.94 eV (2 K, at X).", "Measured on BaS (phase not stated): smallest direct gap 3.94 eV (2 K, at X).", "Measured on BaS (NaCl type, Fm-3m): smallest direct gap 3.94 eV (single crystal, 2 K, direct gap at X point)."], "ground_state": {"method": "r²SCAN+rVV10", "program": "dft", "energy_above_hull_meV_per_atom": 64, "band_gap_eV": 2.21, "magnetic_order": "none"}, "notes_on_the_results": {"notes": ["Spin–orbit coupling doesn't change the gap in r²SCAN on this structure, and so is taken not to change HSE06's.", "The remaining notes are on the crystal's structure and ground state.", "The crystal lies 64 meV per atom above another structure of this formula, a measured one (COD 9008600) in space group Fm-3m."]}, "run_times": {"this_property": ["HSE06 single point with band energies (4 atoms, 81 k-points, bands at 1 k-point): 9 s on 16 vCPUs (AMD EPYC).", "r²SCAN single point, 2 runs (4 atoms): 5 s (81 k-points) and 7 s (405 k-points) on 4 vCPUs (AMD EPYC).", "r²SCAN single point with band energies, 2 runs (4 atoms, 81 k-points): 4 s (bands at 8 k-points) and 8 s (bands at 65 k-points) on 4 vCPUs (AMD EPYC).", "r²SCAN+SOC single point with band energies (4 atoms, 81 k-points, with a search for the band edges over many further k-points): 7 s on 16 vCPUs (AMD EPYC).", "Together these used 5.9 vCPU-minutes.", "Of these, the runs added for a study of the band edges with spin–orbit coupling (methods run: r²SCAN, r²SCAN+SOC) used 3.5 vCPU-minutes.", "A calculation may also rest on runs that weren't added for it."]}}